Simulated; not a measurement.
{"formula": "Y3CBi", "space_group": "Cmmm", "property": "Bader charges", "method": {"name": "r²SCAN, with Bader's analysis of the density", "program": "our DFT code", "known_error": "In our tests on over 100 crystals, our DFT code's and VASP's mean charges of an element differed by 0.01 e in the median, and by about 0.3 e at most, in perchlorates, where our DFT code's match a calculation with all the electrons."}, "notes": ["Sites are numbered by element in the order of the structure's list, and are given only where an element's atoms differ by 0.05 e or more.", "A Bader charge is not an oxidation state: in a salt it's usually smaller, and in an alloy it also counts how the atoms share the space.", "Our own script averages the atoms' charges, and gives any maximum of the density on a bond between two like atoms of a non-metal or metalloid to those atoms.", "Electrons between the atoms, as in an electride, count as an atom's unless the density has a maximum there.", "The values leave out spin–orbit coupling."], "values": {"mean_charges_e": {"Y": 1.44, "C": -2.4, "Bi": -1.9}, "charges_of_unlike_sites_e": {"Y1": 1.57, "Y2": 1.48, "Y3": 1.26}, "mean_basin_volumes_Å3": {"Y": 18.6, "C": 19.7, "Bi": 46.1}}, "structure": {"cell": {"a": 6.846, "b": 14.604, "c": 4.866}, "sites": [["Y", "4e", 0.25, 0.25, 0], ["Y", "4g", 0.2371, 0, 0], ["Y", "4j", 0, 0.1299, 0.5], ["C", "4i", 0, 0.128, 0], ["Bi", "4j", 0, 0.3638, 0.5]], "relaxed_in": "r²SCAN", "starting_structure": "a calculated one from the Open Quantum Materials Database"}, "ground_state": {"method": "r²SCAN", "program": "our DFT code", "energy_above_hull_meV_per_atom": 0, "magnetic_order": "none"}, "run_times": {"this_property": ["Our DFT code, r²SCAN single point with Bader charges (10 atoms, 384 k-points): 30 s on 4 vCPUs (AMD EPYC)."]}}